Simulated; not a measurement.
{"formula": "Ag2S3", "space_group": "Fdd2", "property": "relaxed structure and formation energy", "method": {"name": "r²SCAN+rVV10", "program": "dft", "known_error": "On compounds with a large volume per atom in our tests, it missed measured formation enthalpies by 0.06 eV per atom and volumes by 1.7% on average. Its competing phases and elements may have used any of our builds. Put on one zero, their energies agreed within 0.13 meV per atom in nine of ten, but about one magnetic run in fifty ended in another state."}, "notes": ["A learned potential took the relaxation's first steps, and DFT finished it. No distortion of lower symmetry was looked for, except any that an order of spins or orbitals brings, so the crystal may be unstable against one.", "The hull is built from a list of measured and predicted phases of these elements, in the same method. Most of those were relaxed by a learned potential and then loosely by DFT, which in a few left the potential's cell as it was.", "In our tests the cohesive energies of 22 transition metals missed by 0.4 eV per atom on average, and a compound carries its elements' errors in proportion.", "A label such as S1 counts that element's sites, in the structure's order.", "The formation energy is relative to fcc Ag and orthorhombic S₈.", "Our list of phases has no other structure of this formula, so none was compared.", "r²SCAN+rVV10 puts Cu's and Ag's filled d levels too high, so such a compound's gap is typically 0.6 to 1.1 eV too narrow, and can close."], "structure": {"cell": {"a": 12.162, "b": 16.744, "c": 4.385}, "sites": [["Ag", "16b", 0.049, 0.2071, 0], ["S", "8a", 0, 0, 0.3305], ["S", "16b", 0.1077, 0.0624, 0.0461]], "relaxed_in": "r²SCAN+rVV10", "before_relaxation": {"source": "a calculated one from the Alexandria database", "space_group": "Fdd2", "cell": {"a": 12.339, "b": 16.513, "c": 4.932}, "sites": [["Ag", "16b", 0.0375, 0.2083, 0], ["S", "8a", 0, 0, 0.2692], ["S", "16b", 0.1093, 0.0597, 0.0153]]}}, "values": {"formation_energy_eV_per_atom": 0.018, "energy_above_hull_meV_per_atom": 113, "cohesive_energy_eV_per_atom": 3.1, "band_gap_eV": 0.97, "gap_is_direct": false, "least_direct_gap_eV": 1.01, "density_g_per_cm3": 4.64, "volume_Å3_per_atom": 22.32, "magnetic_order": "none", "dimensions_of_bonding": 3, "is_polar": true, "nearest_neighbours_Å": {"S–S": 2.09, "Ag–S": 2.47}, "neighbours": {"Ag": "4 S (3 at 2.47 to 2.53 and 1 at 3.14 Å) and 2 Ag at 2.88 Å [AgS₄, with angles of 78 to 135°; 1 more S at 3.60 Å]", "S1": "2 S at 2.09 Å (107° apart) and 2 Ag at 3.14 Å", "S2": "1 S at 2.09 Å and 3 Ag (1 at 2.47, 1 at 2.51 and 1 at 2.53 Å)"}, "lowest_mixture_of_other_formulas": [{"formula": "AgS2", "space_group": "Pa-3", "share_of_atoms": 0.8, "formation_energy_eV_per_atom": -0.093, "structure_is_by_analogy": true}, {"formula": "Ag2S", "space_group": "P2_1/c", "share_of_atoms": 0.2, "formation_energy_eV_per_atom": -0.107, "structure_is_from": "the Materials Project"}], "energy_above_that_mixture_meV_per_atom": 113}, "notes_on_the_results": {"notes": ["Through its 4 S, Ag shares corners with 7 Ag (Ag–S–Ag 71 to 140°).", "No moments survive from a start with parallel spins.", "The band gap is indirect, from Γ to a point near k = (0, 0, 0.15). At their nearest, the two edges' k-points lie 0.22 Å⁻¹ apart. The least direct gap lies at Γ. Here k is in the reciprocal axes of the conventional cell."]}, "run_times": {"relaxation_and_ground_state": ["The learned potential PET-MAD, first guess at the structure, which DFT may not use (10 atoms): 14 s on 4 vCPUs (Intel Xeon).", "r²SCAN+rVV10 single point, 2 runs (10 atoms): 13 s (48 k-points, spin-polarised) and 15 s (180 k-points) on 4 vCPUs.", "r²SCAN+rVV10 relaxation (10 atoms, 48 k-points, 8 steps): 8 s on 16 vCPUs (AMD EPYC).", "r²SCAN+rVV10 single point with band energies, 3 runs (10 atoms, 160 k-points): from 10 s (bands at 11 k-points) to 20 s (bands at 122 k-points) on 4 vCPUs, summing to 44 s.", "Together these used 7.9 vCPU-minutes."]}}